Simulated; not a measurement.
{"formula": "Zr4MoPd3", "space_group": "P4/mmm", "property": "plasma frequency and Fermi velocity", "method": {"name": "r²SCAN", "program": "The DFT code and BoltzTraP2 26.3.1", "known_error": "In our tests on 28 metals, its plasma frequencies missed the measured ones by 13% in the median and were mostly too high, most of all in the magnets Fe and FeSn, at 1.7 and 2.6 times the measured."}, "notes": ["BoltzTraP2 interpolated the bands from 900 irreducible k-points. The sums over the Fermi surface are at 300 K, without spin–orbit coupling. The plasma frequency is Drude's, unscreened. All electrons are taken to have one mean free path λ, which isn't calculated. Correlations that make electrons heavier are left out."], "structure": {"cell": {"a": 3.318, "c": 13.503}, "sites": [["Zr", "2g", 0, 0, 0.1188], ["Zr", "2g", 0, 0, 0.3744], ["Mo", "1c", 0.5, 0.5, 0], ["Pd", "1d", 0.5, 0.5, 0.5], ["Pd", "2h", 0.5, 0.5, 0.2482]], "relaxed_in": "r²SCAN", "starting_structure": "a calculated one from the Alexandria database"}, "values": {"plasma_frequency_eV": 4.47, "rms_fermi_velocity_1e5_m_per_s": 3.89, "resistivity_times_mean_free_path_1e-16_ohm_m2": 10.3, "lowest_plasma_frequency_eV": 3.98, "highest_plasma_frequency_eV": 4.69, "resistivity_times_mean_free_path_along_best_axis_1e-16_ohm_m2": 9.37, "resistivity_times_mean_free_path_along_worst_axis_1e-16_ohm_m2": 13.1}, "ground_state": {"method": "r²SCAN", "program": "dft", "energy_above_hull_meV_per_atom": 64, "magnetic_order": "none"}, "notes_on_the_results": {"notes": ["The plasma frequency is 4.69 eV in the ab plane and 3.98 along c, with a root mean square of 4.47. On their own k-mesh, these sums have 0.94 states per eV and atom at the Fermi level.", "The resistivity times λ is 9.37 × 10⁻¹⁶ Ω m² in the ab plane and 13.1 along c, with a harmonic mean of 10.3."]}, "run_times": {"this_property": ["r²SCAN single point with band energies, 2 runs (8 atoms, 288 k-points): 15 s (bands at 63 k-points) and 21 s (bands at 144 k-points) on 4 vCPUs (AMD EPYC).", "r²SCAN single point with band energies, 5 runs (8 atoms, 288 k-points): from 12 s (bands at 360 k-points) to 17 s (bands at 320 k-points) on 16 vCPUs (AMD EPYC), summing to 73 s.", "BoltzTraP2, band interpolation and Boltzmann transport, 4 runs (8 atoms, 7 bands): from 3 s (63 irreducible k-points) to 10 s (900 irreducible k-points) on 4 vCPUs (AMD EPYC), summing to 21 s.", "Together these used 23 vCPU-minutes."]}}